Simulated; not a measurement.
{"formula": "Ti4PdIn5", "space_group": "P4/mmm", "property": "orbital make-up of the electronic states", "method": {"name": "r²SCAN, with Löwdin's projections of the states", "program": "our DFT code", "known_error": "In our tests on 61 crystals, our DFT code and VASP agreed within 0.05 eV on a centre and 1 point on a share nine times in ten, but another choice of orbitals often changes a share by 10 to 60% of itself, and typically moves a centre by 0.1 eV, or by 0.3 for an early metal's d and 0.7 for a metal's p."}, "notes": ["Our DFT code projects the states on free atoms' orbitals, made orthogonal by Löwdin's method, and our own script averages over energy, so counts and shares are approximate.", "A shell's centre is the mean energy of the middle 80% of its filled states, over all its element's atoms, and its marks are the means around their 10% and 90% points. Its count includes its share of the bonds, so a formally empty shell has one too.", "Energies are from the Fermi level, and states are counted down to −12 eV, or −17 for Ti 3d, In 5s and In 5p. A shell may have gaps between its marks, so its centre is a mean and needn't be a level. Weight in a distant band can pull a mark far out, and the centre too.", "Densities of states are of both spins, and are converged to about 5%, except beside narrow peaks and in dips. Those at the Fermi level are averaged over about 0.1 eV, so beside a steep edge they take in its tail.", "The rest of the states lies in shells that aren't named, such as most elements' outer s, or in no orbital, as between the atoms. Most metals' empty p shells aren't projected on, so their neighbours' counts and shares take in part of that weight.", "These states are calculated without spin–orbit coupling, which would split In 5p.", "The remaining notes are on the crystal's structure and ground state.", "r²SCAN can give a metal moments that are too large, or that the real one lacks, and can choose the wrong order."], "structure": {"cell": {"a": 3.024, "c": 20.612}, "sites": [["Ti", "2g", 0, 0, 0.19], ["Ti", "2g", 0, 0, 0.3965], ["Pd", "1a", 0, 0, 0], ["In", "1d", 0.5, 0.5, 0.5], ["In", "2h", 0.5, 0.5, 0.0897], ["In", "2h", 0.5, 0.5, 0.2935]], "relaxed_in": "r²SCAN", "starting_structure": "a calculated one from the Alexandria database"}, "values": {"filled_shells": {"Ti 3d": {"electrons_per_atom": 2.9, "centre_eV": -1.21, "lower_mark_eV": -3.7, "upper_mark_eV": -0.3}, "Pd 4d": {"electrons_per_atom": 9.4, "centre_eV": -3.19, "lower_mark_eV": -4.8, "upper_mark_eV": -1.7}, "In 5s": {"electrons_per_atom": 1.1, "centre_eV": -6.31, "lower_mark_eV": -8.9, "upper_mark_eV": -2.7}, "In 5p": {"electrons_per_atom": 2.4, "centre_eV": -3.21, "lower_mark_eV": -7.2, "upper_mark_eV": -0.9}}, "states_at_the_fermi_level_per_eV_per_atom": 0.54, "mean_states_per_eV_per_atom_in_ranges_from_the_fermi_level": {"−1.5 to 0 eV": 0.76, "−0.3 to 0 eV": 0.64, "0 to 0.3 eV": 0.55, "0 to 1.5 eV": 0.72}, "shares_at_the_fermi_level_percent": {"Ti 3d": 76, "In 5p": 15, "Pd 4d": 3, "In 5s": 1, "the rest": 5}, "states_at_the_fermi_level_per_eV_per_atom_of_its_element": {"Ti 3d": 1.03, "Pd 4d": 0.19, "In 5s": 0.011, "In 5p": 0.16}}, "ground_state": {"method": "r²SCAN", "program": "our DFT code", "energy_above_hull_meV_per_atom": 22, "magnetic_order": "antiferromagnetic"}, "notes_on_the_results": {"notes": ["Within 1.5 eV of the Fermi level the density of states, per eV and atom and averaged over about 0.1 eV, is highest (1.61) at the upper end of that range. Within 1.5 eV of the Fermi level it is lowest (0.44) at +0.70 eV."]}, "run_times": {"this_property": ["Our DFT code, r²SCAN single point with density of states (20 atoms, 192 k-points, 900-point k-mesh for the density of states, spin-polarised): 69 s on 16 vCPUs (AMD EPYC)."]}}